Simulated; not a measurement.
{"formula": "BaHf(PO4)2", "space_group": "P-3m1", "property": "Seebeck coefficient against doping and temperature", "of": {"carriers": "electrons"}, "method": {"name": "Boltzmann equation at a constant relaxation time, on HSE06's bands with spin–orbit coupling, as our own script fitted them to its levels and r²SCAN's", "program": "The DFT code and BoltzTraP2 26.3.1", "known_error": "In our only tests with gaps over 1 eV in r²SCAN, on three oxides and TiCoSb, whose gaps reach 2.2 eV, it fell short of all 14 measured coefficients, typically by a third."}, "notes": ["BoltzTraP2 interpolated the bands from 69 k-points that symmetry leaves distinct, and misses further points near the edges by about 2 meV.", "Each mass is that of one parabolic band with as many electrons and the same conductivity or Seebeck coefficient.", "The values without an axis are for grains of all orientations side by side.", "While one sign of carrier conducts, the coefficient depends on how the relaxation time changes with energy, and not on its length. The second set of values has scattering in proportion to the density of states, which in doped crystals missed measurements by more, nearly always falling short, and sometimes had the wrong sign.", "The highest power factor is sought among the dopings of 10¹⁷ to 10²¹ per cm³ that give the coefficient the carriers' own sign, and leave the Fermi level within 0.5 eV of the gap.", "Doping only moves the Fermi level in the static crystal's bands, which is crude at 10²¹ per cm³. Phonon drag and polarons are left out, and whether the crystal can be so doped or so heated isn't calculated.", "The remaining notes are on the crystal's structure and ground state.", "The gap in r²SCAN is typically 20 to 30% too narrow, by our tests."], "values": {"net_doping_per_cm3": [1e+18, 1e+19, 1e+20, 1e+21], "seebeck_coefficient_microvolt_per_K": {"300 K": [-457, -264, -102, -21], "600 K": [-552, -356, -172, -42], "900 K": [-606, -409, -218, -64]}, "seebeck_coefficient_with_scattering_by_density_of_states_microvolt_per_K": {"300 K": [-400, -211, -66, -10], "600 K": [-494, -298, -120, -13], "900 K": [-546, -349, -161, -19]}, "seebeck_coefficient_by_axis_microvolt_per_K": {"a": {"300 K": [-458, -264, -104, -24], "600 K": [-556, -360, -177, -46], "900 K": [-613, -415, -225, -70]}, "c": {"300 K": [-455, -261, -94, 13], "600 K": [-536, -338, -149, 11], "900 K": [-575, -377, -182, -4]}}, "conductivity_over_relaxation_time_1e18_per_ohm_m_s": {"300 K": [0.037, 0.37, 3.5, 24], "600 K": [0.034, 0.34, 3.3, 23], "900 K": [0.031, 0.31, 3.0, 21]}, "conductivity_over_relaxation_time_by_axis_1e18_per_ohm_m_s": {"a": {"300 K": [0.044, 0.44, 4.2, 33], "600 K": [0.042, 0.41, 4.0, 32], "900 K": [0.039, 0.39, 3.8, 29]}, "c": {"300 K": [0.023, 0.23, 2.1, 5.8], "600 K": [0.02, 0.2, 1.8, 5.7], "900 K": [0.016, 0.16, 1.5, 5.4]}}, "fermi_level_above_the_conduction_band_bottom_eV": {"300 K": [-0.07, -0.01, 0.09, 0.38], "600 K": [-0.2, -0.08, 0.07, 0.37], "900 K": [-0.36, -0.18, 0.02, 0.35]}, "conductivity_mass_in_electron_masses": {"300 K": [0.76, 0.77, 0.81, 1.2], "600 K": [0.82, 0.82, 0.86, 1.2], "900 K": [0.9, 0.9, 0.94, 1.3]}, "seebeck_mass_in_electron_masses": {"300 K": [0.75, 0.76, 0.8, 0.7], "600 K": [0.79, 0.79, 0.81, 0.7], "900 K": [0.8, 0.8, 0.81, 0.73]}, "highest_power_factor_over_relaxation_time_1e10_W_per_m_K2_s": {"300 K": 3.7, "600 K": 10, "900 K": 16}, "doping_at_that_power_factor_per_cm3": {"300 K": 6e+19, "600 K": 2e+20, "900 K": 2e+20}, "seebeck_coefficient_at_that_power_factor_microvolt_per_K": {"300 K": -129, "600 K": -140, "900 K": -158}, "gap_of_these_bands_eV": 6.25}, "structure": {"cell": {"a": 5.263, "c": 7.517}, "sites": [["Ba", "1a", 0, 0, 0], ["Hf", "1b", 0, 0, 0.5], ["P", "2d", "1/3", "2/3", 0.256], ["O", "2d", "1/3", "2/3", 0.0559], ["O", "6i", 0.1752, 0.8248, 0.3292]], "relaxed_in": "r²SCAN", "starting_structure": "a calculated one from the Materials Cloud three-dimensional crystals database, as copied in the data set Massive Atomic Diversity"}, "ground_state": {"method": "r²SCAN", "program": "dft", "energy_above_hull_meV_per_atom": 8, "magnetic_order": "none"}, "notes_on_the_results": {"notes": ["The bands are r²SCAN's, corrected by a fit to HSE06's own levels at 37 k-points. Near the edges the fit misses a point that is left out of it by about 1 meV, on average.", "The bands have a gap of 6.25 eV, against a gap of 5.09 eV in r²SCAN with spin–orbit coupling.", "Within 0.3 eV of their bottom, the conduction bands have minima at Γ (one valley).", "The remaining notes are on the crystal's structure and ground state.", "The crystal lies 8 meV per atom above another structure of this formula, one from the Materials Project in space group C2/m."]}, "run_times": {"this_property": ["r²SCAN+SOC single point with band energies, 4 runs (12 atoms, 75 k-points): from 7 s (bands at 7 k-points) to 15 s (bands at 74 k-points) on 16 vCPUs (AMD EPYC), summing to 44 s.", "Gaussian-process model of a hybrid's correction to the bands, 3 runs: 1 s each on 4 vCPUs (AMD EPYC), summing to 3 s.", "HSE06+SOC single point with band energies, 2 runs (12 atoms, 36 k-points, light settings): 98 s (bands at 12 k-points) and 2.1 min (bands at 18 k-points) on 16 vCPUs (AMD EPYC).", "BoltzTraP2, band interpolation and Boltzmann transport (12 atoms, 9 bands, 69 irreducible k-points): 5 s on 4 vCPUs (AMD EPYC).", "BoltzTraP2, band interpolation and search for valleys (12 atoms, 9 bands, 69 irreducible k-points): 2 s on 4 vCPUs (AMD EPYC).", "Together these used 72 vCPU-minutes."]}}